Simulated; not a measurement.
{"formula": "Na2CuHgF8", "space_group": "P-1", "property": "refractive index and optical absorption", "method": {"name": "r²SCAN by independent particles, moved to HSE06's gap, without excitons, local fields, phonons or spin–orbit coupling", "program": "dft", "known_error": "We have no test on magnets, and in our tests on 54 other crystals with direct gaps over 1.2 eV, it missed the refractive index measured below the gap by 3% on average."}, "notes": ["The onsets share the error of HSE06's gap. We have no test on such magnets, and in our tests on 44 magnetic insulators of 3d metals HSE06 missed the measured gap by 0.7 eV on average.", "Coordinates of k are in the reciprocal axes of the conventional cell.", "The remaining notes are on the crystal's structure and ground state.", "r²SCAN can choose the wrong magnetic order, or give one to a crystal that really has none."], "caution": "Some of these results are doubtful; see the notes after them.", "values": {"refractive_index_at_long_wavelengths": 1.69, "electronic_permittivity": 2.86, "refractive_index_at_589_nm": 1.77, "refractive_index_at_589_nm_by_polarisation": {"at 47° from b": 1.44, "at 38° from a": 1.9, "another way at 47° from b": 1.93}, "birefringence_at_long_wavelengths": 0.407, "birefringence_at_589_nm": 0.493, "abbe_number": null, "onset_of_direct_absorption_at_1_per_μm_eV": 2.74, "onset_above_band_gap_eV": 0.47, "onset_of_direct_absorption_at_10_per_μm_eV": 2.75, "direct_absorption_at_589_nm_per_μm": 0, "efficiency_of_an_ideal_solar_cell_0.5_μm_thick_by_direct_absorption_percent": 2.8}, "structure": {"cell": {"a": 3.916, "b": 5.31, "c": 7.842, "alpha": 81.12, "beta": 87.17, "gamma": 80.89}, "sites": [["Na", "2i", 0.4941, 0.489, 0.7587], ["Cu", "1a", 0, 0, 0], ["Hg", "1b", 0, 0, 0.5], ["F", "2i", 0.0596, 0.2698, 0.2866], ["F", "2i", 0.0721, 0.1976, 0.8046], ["F", "2i", 0.3762, 0.7795, 0.9691], ["F", "2i", 0.4517, 0.7594, 0.4615]], "relaxed_in": "r²SCAN", "starting_structure": "a calculated one from the Alexandria database"}, "ground_state": {"method": "r²SCAN", "program": "dft", "energy_above_hull_meV_per_atom": 36, "magnetic_order": "ferromagnetic", "kind_of_order_is_decided_in_this_method": false}, "notes_on_the_results": {"notes": ["Every transition is moved up by 1.55 eV, which makes the least direct gap 2.74 eV, as in HSE06. The band gap in HSE06 is 2.26 eV, and without a phonon or the flip of a spin nothing is absorbed between the two.", "The transition across r²SCAN's least direct gap, at the zone-boundary point k = (0, 0, 0.5), is weak: its Kane energy 2|p|²/m is 0.03 eV, as a mean over polarisations. No transition at that point up to 3.0 eV higher has a mean Kane energy of 1 eV. But absorption is strong just above that gap, so the transition across the least direct gap doesn't describe the edge.", "Some polarisation reaches 1 per μm at 2.74 eV, but from 2.88 to 3.39 eV none does, and only at 3.59 eV do they all. The first polarisation lies at 44° from a and the last at 35° from c, 51° apart. In between, the strongest absorption falls back to 0.00 per μm, at 2.99 eV.", "Up to 10 eV, the mean ε₂, smoothed by 0.1 eV, has peaks of 2.5 at 4.6 eV, 4.3 at 5.4 eV, 3.4 at 6.4 eV and 0.73 at 8.6 eV.", "The mean index rises by 0.1169 from 656 to 486 nm, for an Abbe number of 6.6, which doesn't count, since the crystal absorbs at or near those wavelengths.", "Sunlight (AM1.5G) offers 9.5 mA/cm² above the band gap of 2.26 eV, of which a film 500 nm thick on a mirror, with no reflection at its front, absorbs 1.6 by direct transitions. With only the radiative loss of a perfect absorber with that gap, a film's efficiency would be 2.8%. That is as uncertain as the absorption near the edge.", "The shift exceeds the gap that it corrects, so the strength of the absorption near the edge is uncertain. Where that absorption is strong, the index is uncertain too, even at long wavelengths. In a magnet one shift for all transitions is crude, and those within an ion's own shell, which colour many such crystals, are missing. If p, d or f levels of Hg form a band edge, spin–orbit coupling mixes them, which can brighten a weak or forbidden transition, though not one that parity forbids, and can shrink the spread between polarisations.", "A weaker band lies below the main absorption, and the onset at 1 per μm may be either's.", "The remaining notes are on the crystal's structure and ground state.", "The magnetic order is undecided, since the lowest states are too close to rank with confidence.", "At its size, the gap in r²SCAN is typically 20 to 40% too narrow, by our tests, and can be under half the real one."]}, "run_times": {"this_property": ["HSE06 single point with band energies (12 atoms, 64 k-points, bands at 2 k-points, spin-polarised): 30 s on 16 vCPUs (Intel Xeon).", "r²SCAN single point with independent-particle optics (12 atoms, 240 k-points, 120-point k-mesh for the optics, 93 bands, k·p interpolation between the k-points, spin-polarised): 37 s on 16 vCPUs (Intel Xeon).", "r²SCAN single point with independent-particle optics (12 atoms, 240 k-points, 1 k-point for the optics, 16 empty bands, spin-polarised): 49 s on 16 vCPUs (Intel Xeon).", "Together these used 31 vCPU-minutes."]}}